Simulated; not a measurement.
{"step": "SiIOC(CH3)(CHC(CH3)(O))* → SiOC(CH3)(CHC(CH3)(O))* + I*", "face": "CoSi(100)", "about": "Part of a network of reactions for the thermal atomic layer deposition of CoSi on itself. The slab was cut from the crystal at rev-vdW-DF2's lattice (a = 4.419 Å), and is 7.5 Å thick, with its lowest 50% of atoms held and Co and Si outermost. In rev-vdW-DF2 it had the lowest surface energy, by only 1 to 3%, of 29 endings of 6 low-index faces that aren't polar, each in its smallest cell, at chemical potentials midway between those of the film's equilibria with its two neighbouring solids. In rev-vdW-DF2's tests of this slab with Cl, CO and an adatom, a finer k-mesh than the energies' moved an energy of adsorption by up to 0.008 eV (0.5%), a wider cell (where the site was the same) by 0.005 eV (0.3%), and more held layers by 0.01 eV (0.7%), where the percentages are of those energies' mean size. The clean slab has no moment in rev-vdW-DF2, but r²SCAN+rVV10 has a magnetic state that is 20 meV an atom lower, which isn't used.", "method": "Plane-wave PAW DFT in our DFT code. rev-vdW-DF2 made the structures and vibrations, from starts that learned potentials proposed, and r²SCAN+rVV10, optB88-vdW and RPBE are single points on those structures. optB88-vdW is close kin to rev-vdW-DF2, so their agreement shows little, and RPBE has no dispersion, so it binds large fragments too weakly. A star marks what is adsorbed. Each fragment is alone in its cell on a clean face, where a film that grows is crowded and rough. Energies are electronic, with no zero-point energy unless they say so. The slab is Co48Si48, with its lowest 48 atoms held, in a cell of 1.17 nm² by 25 Å, with a dipole correction. Its k-mesh is 2×2 shifted for structures and 3×3 for energies, which are extrapolated from a Gaussian smearing of 0.2 eV. Each energy had a search for lower electronic states. rev-vdW-DF2's also tested for a magnet, and the other methods have spin only where it found one. Wavenumbers are with the slab held still, so by the reduced mass the stretch of a bond to one of its atoms is too low, by up to about half where that atom is much the lighter. Reactants and products are each at their lowest found, and apart, from runs that aren't among those timed here. Atoms count as bonded within 1.22 times the sum of their covalent radii plus 0.1 Å, and hollows of different stacking aren't told apart.", "search": "The learned potential PET-MAD began 18 scans and 40 guesses with the bonds half made, and refined the lowest, which it also tried at 24 other places. Another learned potential climbed from 32 copies of the lowest tops. DFT tried 3 of the lowest paths, and a lower one may exist. Moves between sites and conformers are taken to be faster than the step. One calculator jumped between all these structures, which is the likely cause of any warning on its trajectory's energy.", "known_errors": ["Against 15 barriers of small molecules on Ru, Rh, Ir and NiAl, derived from measurements (three are those of functionals that match molecular beams, one of them RPBE), the mean absolute error was 0.41 eV (46% of the mean size) in rev-vdW-DF2, 0.50 (55%) in r²SCAN+rVV10, 0.35 (39%) in optB88-vdW and 0.16 (18%) in RPBE. On average rev-vdW-DF2 put the 7 from the gas 0.56 eV (77%) too low, the 5 splittings on the surface 0.29 eV (31%) too low and the 3 recombinations 0.28 eV (22%) too high. In rev-vdW-DF2, 29 differences between them of over 0.2 eV (0.87 on average) were 58% off, and 86% had the right sign. So rev-vdW-DF2 missed our pass mark (0.2 eV and 25%, with differences under 50% off and 85% right in sign). RPBE met it. Trends between faces are barely tested. No measured case had a halogen, a precursor or a large ligand, or was on Mo or a silicide.", "A random 162 steps were searched again on PET-MAD alone, about three times as hard and from another seed. In rev-vdW-DF2 its top was over 0.1 eV lower (about 14% of a typical barrier) in 24, and that much higher in 11. Only 10 of the lower ones were converged saddles that lead to the products, and those were at most 0.5 eV lower.", "As a test of the program alone, VASP made r²SCAN+rVV10 single points on the same structures for 1099 steps of smaller fragments without spin. Its barriers differed from our DFT code's by a mean 0.004 eV (0.6% of their mean size), and by at most 0.03."], "outcome": "The top is a saddle that was converged on DFT's forces, with a negative curvature along its mode. DFT relaxations from its two sides gave the structures before and after it. Those could stop at 0.05 eV/Å, so either may be a shelf and no true minimum.", "top_above_the_reactants_eV": {"rev-vdW-DF2": 0.72, "r²SCAN+rVV10": 0.78, "optB88-vdW": 0.69, "RPBE": 0.57, "range": "0.21 eV, 30% of their mean size (0.09 eV without RPBE)"}, "reaction_energy_eV": {"rev-vdW-DF2": 0.32, "r²SCAN+rVV10": 0.37, "optB88-vdW": 0.3, "RPBE": 0.09, "range": "0.28 eV, 104% of their mean size (0.07 eV without RPBE)", "signs": "agree"}, "rates": {"about": "By transition-state theory, at kT/h over the highest in free energy of the top and the two sides, with no tunnelling, diffusion or count of equivalent paths. Where two fragments meet, a constant is per site, and is to be multiplied by both coverages. The adsorbate's atoms vibrate harmonically on a rigid slab, with imaginary modes and those under 50 cm⁻¹ raised to that, which understates the entropy of what is loosely bound.", "°C": [200, 300, 400], "forward": {"rev-vdW-DF2_zero_point_change_to_the_top_eV": -0.01, "rev-vdW-DF2_prefactor_over_the_top_at_300_°C_per_s": "4.6e+12", "log10_rate_constant_per_s": {"rev-vdW-DF2": [5.1, 6.5, 7.4], "r²SCAN+rVV10": [4.5, 5.9, 6.9], "optB88-vdW": [5.4, 6.7, 7.6], "RPBE": [6.7, 7.8, 8.5], "range": [2.2, 1.9, 1.6], "range_without_RPBE": [0.9, 0.8, 0.7]}}, "backward": {"rev-vdW-DF2_zero_point_change_to_the_top_eV": 0.01, "rev-vdW-DF2_prefactor_over_the_top_at_300_°C_per_s": "1.5e+12", "log10_rate_constant_per_s": {"rev-vdW-DF2": [7.9, 8.6, 9.1], "r²SCAN+rVV10": [7.8, 8.6, 9.1], "optB88-vdW": [7.9, 8.7, 9.2], "RPBE": [7.0, 7.9, 8.5], "range": [0.9, 0.8, 0.7], "range_without_RPBE": [0.1, 0.1, 0.1]}}}, "in_rev-vdW-DF2": {"apart": {"SiIOC(CH3)(CHC(CH3)(O))*": "C to 1 Co (×2); O to 1 Si; Si to 2 Co and 2 Si; I to 1 Co and 1 Si", "SiOC(CH3)(CHC(CH3)(O))*": "C to 1 Co (×2); O to 1 Si; Si to 2 Co and 3 Si", "I*": "I to 1 Co and 1 Si"}, "along_the_path": {"before": {"eV_against_the_top_on_the_structures_mesh": -0.72, "parting_Si15–I16_Å": 2.87, "bonded": "C to 1 Co (×2); O to 1 Si; Si to 2 Co and 2 Si; I to 1 Co and 1 Si"}, "top": {"eV_against_the_top_on_the_structures_mesh": 0.0, "parting_Si15–I16_Å": 6.05, "bonded": "C to 1 Co (×2); O to 1 Si; Si to 2 Co and 1 Si; I to 1 Co and 1 Si"}, "after": {"eV_against_the_top_on_the_structures_mesh": -0.43, "parting_Si15–I16_Å": 5.95, "bonded": "C to 1 Co (×2); O to 1 Si; Si to 2 Co and 1 Si; I to 1 Co and 1 Si"}}, "at_the_top": {"bonds_to_the_slab_Å": {"C5–Co(s)": [2.02], "O6–Si(s)": [1.71], "C7–Co(s)": [2.18], "Si15–Co(s)": [2.21, 2.25], "Si15–Si(s)": [2.35], "I16–Co(s)": [3.0], "I16–Si(s)": [3.0]}, "own_bonds_Å": {"C1–C5": 1.51, "C5–O6": 1.41, "C5–C7": 1.47, "C7–C9": 1.39, "C9–C10": 1.48, "C9–O14": 1.36, "O14–Si15": 1.7}, "bader_charge_e": -0.9, "bader_charges_e": {"C1": 0.04, "C5": 0.38, "O6": -1.3, "C7": -0.1, "C9": 0.55, "C10": 0.01, "O14": -1.35, "Si15": 0.98, "I16": -0.34}, "work_function_eV": {"clean": 4.79, "with_it": 4.57}, "d_band_centre_of_the_bonded_atoms_when_clean_eV": -1.12, "largest_move_of_a_slab_atom_Å": 0.34, "wavenumbers_cm-1": "41i 35 76 78 101 113 146 152 184 196 230 239 244 266 294 335 398 417 469 521 571 642 703 795 874 896 942 981 1003 1014 1083 1165 1231 1310 1327 1352 1383 1408 1412 1426 1484 2689 2913 2965 2987 3033 3038 3054", "structure_Å": "C1 0.00 0.00 2.75; H2 -0.45 0.97 3.00; H3 -0.75 -0.62 2.24; H4 0.28 -0.52 3.68; C5 1.24 0.15 1.90; O6 1.88 -1.09 1.73; C7 2.21 1.22 2.16; H8 3.24 0.87 2.17; C9 2.07 2.51 2.66; C10 3.24 3.29 3.11; H11 4.08 2.65 3.41; H12 2.96 3.97 3.93; H13 3.59 3.93 2.26; O14 0.89 3.20 2.70; Si15 0.06 3.57 1.26; I16 3.22 8.64 2.18; Co(s) 1.30 1.21 0.18; Si(s) 2.50 -1.19 0.15; Co(s) 0.86 3.58 -0.84; Si(s) -0.88 1.87 -0.06; Co(s) -1.67 4.11 0.00; Si(s) 2.91 8.87 -0.80; Co(s) 4.49 10.28 0.02"}}, "run_times": ["a search for a fragment's poses with the learned potential PET-MAD (112 atoms): 1,088 s on 16 vCPUs (AMD EPYC).", "a search for a step's saddles with the learned potential PET-MAD (112 atoms): 2,531 s on 16 vCPUs (Intel Xeon).", "rev-vdW-DF2 search for a saddle and its ends in our DFT code, with the learned potential PET-MAD choosing the steps (112 atoms): 2,078 s on 16 vCPUs (Intel Xeon).", "rev-vdW-DF2 relaxation of a slab in our DFT code (96 atoms): 26 s on 16 vCPUs (AMD EPYC).", "rev-vdW-DF2 single point on a slab in our DFT code, with a search for lower electronic states, 3 runs (96 to 112 atoms): 18 to 1,474 s each on 16 vCPUs (AMD EPYC, Intel Xeon).", "r²SCAN+rVV10 single point on a slab in our DFT code, with a search for lower electronic states, 2 runs (96 to 112 atoms): 159 to 173 s each on 16 vCPUs (AMD EPYC).", "optB88-vdW single point on a slab in our DFT code, with a search for lower electronic states, 2 runs (96 to 112 atoms): 42 to 79 s each on 16 vCPUs (AMD EPYC, Intel Xeon).", "RPBE single point on a slab in our DFT code, with a search for lower electronic states, 2 runs (96 to 112 atoms): 36 to 66 s each on 16 vCPUs (AMD EPYC).", "searches for saddles and their ends with a learned potential, and not DFT (112 atoms): 33 s on one shared H100.", "rev-vdW-DF2 force constants of an adsorbate by finite differences in our DFT code, 3 runs (112 atoms): 515 to 995 s each on 16 vCPUs (AMD EPYC, Intel Xeon)."]}